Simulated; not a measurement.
{"formula": "Sr4N2S", "space_group": "Cmcm", "property": "elastic stiffness", "method": {"name": "r²SCAN, from the stresses under strains of about 1% with the atoms relaxed, at 0 K", "program": "dft", "known_error": "In our tests of r²SCAN on semiconductors and insulators without moments, the bulk modulus was typically 6% from the measured one (167 crystals), and the shear modulus 4%, mostly too high (57)."}, "notes": ["The constants are the independent ones, in Voigt's notation, with x along a and y in the plane of a and b.", "The first three moduli are a polycrystal's, as Hill's means of Reuss's and Voigt's bounds, and they give the sound speeds and the Debye temperature. The hydrostatic bulk modulus is a single crystal's, in the limit of zero pressure. The minimum conductivity is Cahill's estimate of what vibrations alone would carry in the same solid fully disordered, at high temperature, and isn't the crystal's.", "An elastically stable crystal can still have unstable vibrations."], "values": {"bulk_modulus_GPa": 56.4, "shear_modulus_GPa": 29.2, "young_modulus_GPa": 74.8, "poisson_ratio": 0.28, "elastically_stable": true, "elastic_constants_GPa": {"C11": 115, "C12": 27.3, "C13": 30.4, "C22": 101, "C23": 43.0, "C33": 90.5, "C44": 28.6, "C55": 22.5, "C66": 29.8}, "density_g_per_cm3": 4.2, "hydrostatic_bulk_modulus_GPa": 56.4, "bulk_modulus_bounds_GPa": [56.4, 56.4], "shear_modulus_bounds_GPa": [28.6, 29.9], "universal_anisotropy_index": 0.23, "bulk_over_shear_modulus": 1.93, "young_moduli_along_x_y_z_GPa": [103, 78.6, 68.9], "linear_compressibilities_along_x_y_z_per_TPa": [5.63, 5.64, 6.48], "longitudinal_sound_speed_km_per_s": 4.77, "transverse_sound_speed_km_per_s": 2.64, "mean_sound_speed_km_per_s": 2.94, "debye_temperature_K": 307, "minimum_lattice_thermal_conductivity_W_per_m_K": 0.69}, "structure": {"cell": {"a": 3.93, "b": 12.969, "c": 12.75}, "sites": [["Sr", "4a", 0, 0, 0], ["Sr", "4c", 0, 0.4435, 0.25], ["Sr", "8f", 0, 0.2666, 0.6059], ["N", "8f", 0, 0.3625, 0.0683], ["S", "4c", 0, 0.1082, 0.25]], "relaxed_in": "r²SCAN", "starting_structure": "a calculated one from the Alexandria database"}, "ground_state": {"method": "r²SCAN", "program": "dft", "energy_above_hull_meV_per_atom": 28, "magnetic_order": "none"}, "notes_on_the_results": {"notes": ["The remaining notes are on the crystal's structure and ground state.", "At its size, the gap in r²SCAN is typically 20 to 40% too narrow, by our tests, and can be under half the real one."]}, "run_times": {"this_property": ["r²SCAN relaxation in a fixed cell for the elastic constants, 7 runs (14 atoms, 192 k-points): from 14 s (3 steps) to 28 s (4 steps) on 16 vCPUs (AMD EPYC), summing to 2.7 min."]}}